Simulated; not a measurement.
{"formula": "Ba6PN2", "space_group": "C2/m", "property": "Bader charges", "method": {"name": "r²SCAN+rVV10, with Bader's analysis of the density", "program": "our DFT code", "known_error": "In our tests on over 100 crystals, our DFT code's and VASP's mean charges of an element differed by 0.01 e in the median, and by about 0.3 e at most, in perchlorates, where our DFT code's match a calculation with all the electrons."}, "notes": ["Sites are numbered by element in the order of the structure's list, and are given only where an element's atoms differ by 0.05 e or more.", "A Bader charge is not an oxidation state: in a salt it's usually smaller, and in an alloy it also counts how the atoms share the space.", "Our own script averages the atoms' charges, and gives any maximum of the density on a bond between two like atoms of a non-metal or metalloid to those atoms.", "Electrons between the atoms, as in an electride, count as an atom's unless the density has a maximum there."], "caution": "The crystal's structure or ground state is in some doubt; see the notes after the results.", "structure": {"cell": {"a": 17.05, "b": 4.192, "c": 10.667, "beta": 111.94}, "sites": [["Ba", "4i", 0.1909, 0, 0.1767], ["Ba", "4i", 0.1606, 0, 0.5064], ["Ba", "4i", 0.5018, 0, 0.7895], ["P", "2a", 0, 0, 0], ["N", "4i", 0.3255, 0, 0.6569]], "relaxed_in": "r²SCAN+rVV10", "starting_structure": "a calculated one from the Alexandria database"}, "values": {"mean_charges_e": {"Ba": 0.91, "P": -1.83, "N": -1.83}, "charges_of_unlike_sites_e": {"Ba1": 0.95, "Ba2": 0.79, "Ba3": 1.0}, "mean_basin_volumes_Å3": {"Ba": 45.3, "P": 39.7, "N": 21.2}}, "ground_state": {"method": "r²SCAN+rVV10", "program": "our DFT code", "energy_above_hull_meV_per_atom": 59, "magnetic_order": "none"}, "notes_on_the_results": {"notes": ["The remaining notes are on the crystal's structure and ground state.", "The crystal's relaxation moved far from the starting structure."]}, "run_times": {"this_property": ["Our DFT code, r²SCAN+rVV10 single point with Bader charges (9 atoms, 288 k-points): 18 s on 16 vCPUs (AMD EPYC)."]}}